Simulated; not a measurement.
{"defect": "a vacancy of O", "passivant": "Cl", "place": "1.3 Å into the amorphous InGaZnO₄ from interface 2, amorphous InGaZnO₄ over amorphous SiO₂", "stack": "amorphous SiO₂ on amorphous InGaZnO₄ (model 2)", "series": ["the passivants of one O vacancy (at O227, a vacancy of O) in a stack of amorphous SiO₂ on amorphous InGaZnO₄ (model 2), by the passivant"], "model": "The clean cell has 245 atoms and is 11.0 × 11.0 Å in the plane. It repeats 14 Å of amorphous InGaZnO₄ and 13 Å of amorphous SiO₂, with no vacuum. The periodic stack has 14 Å of amorphous InGaZnO₄ and 13 Å of amorphous SiO₂, with two abrupt interfaces and no hydrogen. Both glasses were melted and quenched together, with walls to keep their cations from mixing, on the learned potential NEP89, and then annealed on the learned potential PET-MAD, while a restraint kept the layers from polarising along the normal. This one was chosen from 8 that r²SCAN relaxed, by their energies, gaps, built-in fields and odd coordinations. r²SCAN aged it by keeping whichever of 280 local disturbances lowered it, and relaxed its atoms and its period at a fixed area. It is one model of many possible local structures.", "method": "Plane-wave PAW DFT in our DFT code, with waves that fade out about a cutoff of 510 eV and end at 561, the one k-point (¼, ¼, ¼) and 0.01 eV of Gaussian smearing. The meta-GGA r²SCAN and the screened hybrid HSE06 each relaxed all the atoms, at a fixed lattice. The learned potential PET-MAD, which knows no charge, relaxed 46 starts of the bare defect and 46 with the passivant, and proposed their forms. Rough neutral single points, and then the relaxed states' orbitals, suggested which charges could be stable with the Fermi level between about -0.7 and 4.2 eV on HSE06's scale below. No charge past ±4 was tried, nor past ±2 in a cell that differs from the clean one only by an O atom or an added H. r²SCAN relaxed the likeliest forms, and any that were built by rule, with the charge +2, +1 or 0 when bare and +3, +2, +1 or 0 with the passivant. In each charge that the bare defect or the passivated one held, it also relaxed any new form among the lowest two that another learned potential found from those forms and 32 or more distortions. For the bare and the passivated defect that search had two rounds, whose starts and forms are counted together, repeats included. The second had more and other distortions, and handed up to twice as many forms to r²SCAN. HSE06 relaxed the lowest of them, and further starts. Each charge's lowest state was then solved again with a free spin and a search for lower electronic states. A charge counts only if it stays at the defect, and its periodic images are removed by this study's own solution of Komsa and Pasquarello's model for layered dielectrics. The single points are only of the charges that HSE06 holds. So small a cell can't show a shallow level. A layer's band edges are calculated apart, in the same functional on a k-mesh, and lined up by the potential at its inner atoms. They are the bulk material's, and lack a thin layer's confinement, though a monolayer's are those of the lone sheet. A crystal's have r²SCAN's shift from spin–orbit coupling, which nothing else has, and a glass's lie in the tails of its bands. No energy has vibrations or temperature.", "known_errors": "Against 10 measured activation energies of H₂'s reaction with dangling bonds and of the H's loss, with zero-point terms, HSE06 was 0.35 eV off on average (16% of their size). That missed our marks, but beat predicting no change between like cases. The others' mean misses were: HISS 0.36 eV (17%), r²SCAN 0.39 eV (18%). At the Si and Ge of a channel, its barriers counted from H₂ in the gas were on average 0.33 eV too low (21%), and its energies to free an H atom 0.48 eV too high (18%). Some of the measured barriers count from H₂ dissolved in the oxide, which could move that first error by 0.1 eV (6%) either way. Those are all in Si, SiGe, SiC or SiO₂, and no other material's, passivant's or step's energy was checked. r²SCAN's anharmonic X–H stretches were on average 2.6% from 12 measured ones, some of them on free surfaces. That failed our check, as it did no better between like cases than predicting no change. Against 10 measured levels of dangling bonds at Si and SiC under SiO₂, HSE06 was 0.58 eV off on average (28% of the gap). That failed our check, as it did no better between like cases than predicting no change. On Si its +1/0 levels were on average 0.31 eV too low (28%), and its 0/−1 levels 0.13 eV too high (12%). On SiC those of a C adatom over a second-layer C, which may not be the measured centre, were 2.01 eV too high (62%). Against 46 measured levels of main-group defects in bulk crystals, placed in the middle of such stacks' channels, HSE06 gave a value for 43, and was 0.13 eV off on average (7% of the gap). That missed our marks, but beat predicting no change between like cases. Against 24 measured levels of transition metals placed likewise, HSE06 was 0.18 eV off on average (13% of the gap). That passed our check. Against 9 measured levels in insulators, which are less surely assigned, HSE06 gave a value for 7, and was 0.54 eV off on average (8% of the insulator's calculated gap), mostly too low. That missed our marks, but beat predicting no change between like cases. Against 36 measured valence offsets at insulators, HSE06 was 0.73 eV off on average (36% of their size), mostly too low. That missed our marks, but beat predicting no change between like cases. HSE06's isotropic hyperfine couplings were a median of 22% from 9 measured ones. That missed our marks, but beat predicting no change between like cases. This stack's HSE06 barrier for holes from amorphous InGaZnO₄ into amorphous SiO₂, as a mean over its interfaces, is 0.48 eV (30%) under one laboratory's measurement. A 4×4 k-mesh moved r²SCAN's formation energies of seven defects by up to 0.03 eV (about 1%) in a stack on Si that is 12 Å wide, and a Si vacancy's by 0.18 eV (about 5%) in one of 11 Å. The search for forms had one round unless the method says two, and it can miss a lower one, above all in a glass. After one round, a harder search put some charge over 0.1 eV lower in r²SCAN in 18 of 70 random defects, by 0.55 eV on average (19% of those formation energies) and up to 1.3. After two, a third round did so in 8 of 50 others, by 0.47 eV on average (23% of those formation energies) and up to 1.0. A state with fewer than two unpaired electrons had our DFT code's light search for lower electronic states, and its standard one lowered none of 180 such states. In 139 defects, VASP's r²SCAN levels on the same structures differed by 0.02 eV on average (0.8% of the first layer's HSE06 gap). In 73 cases drawn at random, a wider search from another seed found a passivated form over 0.1 eV lower in r²SCAN for 21, by up to 3.44 eV (74% of its binding energy). In 69 cases, VASP's r²SCAN binding energy on the same structures differed by 0.03 eV on average (0.5%).", "notes": ["Bare: No vacancy was annealed. An ionic glass can close up around an ionised one, so charge +2 may reach lower forms, which would raise its levels. In two bulk cells of amorphous IGZO, anneals gained 0.5 to 0.9 eV, though much of that may have been the glass's own ageing.", "Bare: A level within about 1 eV of an edge of amorphous InGaZnO₄ may be that of a carrier which the glass traps by itself, beside the defect.", "Bare: At a level outside the gap of amorphous InGaZnO₄, one of the two charges would in time give its carrier to those bands. It stays at the defect here, since this thin cell's gap is wider or its own atoms hold it.", "With the passivant: Other charges were tried only in r²SCAN, which gave none that HSE06 took up. This cell can't show a shallow level."], "conventions": "Edges, levels and orbitals count from each functional's own valence edge of amorphous InGaZnO₄, where that layer comes nearest to the bare defect. A built-in field makes that edge vary with depth, which moves any energy that changes the charge. A binding energy is what it takes to remove the passivant, and a reaction energy is negative where passivation gives energy off. An energy at an edge or at mid-gap has the Fermi level there in amorphous InGaZnO₄, and each defect in its lowest held charge. Atoms keep their numbers in the clean stack, added ones follow those, and z runs across the layers. Each near atom is at its periodic image nearest the defect, so a bond may cross the cell's edge. An IAO charge is an atom's charge in our DFT code's intrinsic atomic orbitals.", "band_edges_eV": {"HSE06": {"amorphous InGaZnO₄": {"valence": 0.0, "conduction": 2.62}, "amorphous SiO₂": {"valence": -0.73, "conduction": 6.74}}, "HISS": {"amorphous InGaZnO₄": {"valence": 0.0, "conduction": 3.55}, "amorphous SiO₂": {"valence": -0.88, "conduction": 7.67}}, "TASK": {"amorphous InGaZnO₄": {"valence": 0.0, "conduction": 2.47}, "amorphous SiO₂": {"valence": -0.94, "conduction": 7.56}}, "r²SCAN": {"amorphous InGaZnO₄": {"valence": 0.0, "conduction": 1.51}, "amorphous SiO₂": {"valence": -0.71, "conduction": 5.66}}}, "binding_energy_eV": {"against a free Cl atom": {"at the valence edge": {"HSE06": 0.38, "HISS": 0.05, "r²SCAN": 1.49}, "at mid-gap": {"HSE06": 1.69, "HISS": 1.83, "r²SCAN": 2.25}, "at the conduction edge": {"HSE06": 3.0, "HISS": 3.15, "r²SCAN": 3.0}}}, "reaction_energy_at_mid-gap_eV": {"exchanging atoms with Cl₂ molecules": {"HSE06": -0.38, "HISS": -0.62, "r²SCAN": -0.95}, "from HCl, giving off 1/2 H₂": {"HSE06": 0.6, "HISS": 0.4, "r²SCAN": 0.02}}, "effect on the gap of amorphous InGaZnO₄": {"bare, it has the charge +2 across the gap, as a fixed charge or an ionised donor; with the passivant, it has the charge +1 across the gap, as a fixed charge or an ionised donor": ["HSE06", "r²SCAN"], "bare, it has a deep level in the gap; with the passivant, it has the charge +1 across the gap, as a fixed charge or an ionised donor": ["HISS"]}, "lowest_held_charges_as_the_Fermi_level_rises_through_that_gap": {"bare": {"HSE06": ["+2"], "HISS": ["+2", "0"], "TASK": ["+2", "0"], "r²SCAN": ["+2"]}, "passivated": {"HSE06": ["+1"], "HISS": ["+1"], "r²SCAN": ["+1"]}}, "charge_transition_levels_eV": {"bare": {"+2/0": {"HSE06": 2.74, "HISS": 3.33, "TASK": 1.97, "r²SCAN": 1.82}}, "passivated": "No deep level was found."}, "agreement_of_the_functionals": {"spread_of_the_binding_energy_at_mid-gap": "0.56 eV, or 33% of HSE06's binding energy", "all_give_the_reaction_with_the_elements_one_sign": true, "all_give_one_effect_on_the_gap": false}, "bare_at_mid-gap_in_HSE06": [{"charge": "+2", "net_spin_moment_mu_B": 0, "atoms": [{"atom": "Zn53", "bonds_angstrom": {"O68": 1.96, "O135": 1.979, "O139": 2.038, "O92": 2.053}, "bond_angles_degrees": [90.2, 95.9, 101.1, 116.2, 124.2, 126.3], "iao_charge": 1.51, "iao_charge_in_the_clean_stack": 1.53}, {"atom": "In35", "bonds_angstrom": {"O188": 2.036, "O225": 2.089, "O209": 2.146, "O94": 2.151, "O69": 2.261}, "iao_charge": 1.2, "iao_charge_in_the_clean_stack": 1.19}, {"atom": "In22", "bonds_angstrom": {"O206": 1.999, "O209": 2.109, "O81": 2.152, "O83": 2.184}, "bond_angles_degrees": [79.3, 91.5, 96.7, 103.1, 104.5, 165.4], "iao_charge": 1.28, "iao_charge_in_the_clean_stack": 1.26}, {"atom": "In39", "bonds_angstrom": {"O70": 2.035, "O236": 2.098, "O84": 2.187, "O231": 2.197, "O101": 2.244}, "iao_charge": 1.25, "iao_charge_in_the_clean_stack": 1.23}, {"atom": "O68", "bonds_angstrom": {"Ga2": 1.922, "Zn53": 1.96, "In31": 2.145}, "bond_angles_degrees": [112.7, 112.8, 134.3], "iao_charge": -0.98, "iao_charge_in_the_clean_stack": -0.94}, {"atom": "O73", "bonds_angstrom": {"Ga2": 1.804, "In25": 2.053}, "bond_angles_degrees": [134.0], "iao_charge": -0.84, "iao_charge_in_the_clean_stack": -0.91}, {"atom": "Zn54", "bonds_angstrom": {"O188": 2.04, "O228": 2.046, "O236": 2.048, "O189": 2.055}, "bond_angles_degrees": [81.3, 92.2, 92.3, 103.5, 116.3, 151.4], "iao_charge": 1.49, "iao_charge_in_the_clean_stack": 1.49}, {"atom": "O209", "bonds_angstrom": {"Zn42": 1.973, "In22": 2.109, "In35": 2.146}, "bond_angles_degrees": [108.2, 117.6, 130.9], "iao_charge": -1.02, "iao_charge_in_the_clean_stack": -1.1}], "distances_across_the_defect_angstrom": {"Zn53–In22": 3.6, "In35–In22": 3.87, "Zn53–In35": 4.83}, "new_bonds_angstrom": {"In35–O69": 2.26, "Zn53–O92": 2.05, "Zn53–O139": 2.04}, "broken_bonds_angstrom": {"In39–O68": 2.99, "Zn53–O73": 3.37, "Zn54–O209": 2.41}, "largest_move_of_a_host_atom_angstrom": {"within 5 Å": 1.11, "beyond": 0.27}, "included_correction_for_periodic_images_eV": 0.25}], "passivated_in_HSE06": [{"charge": "+1", "net_spin_moment_mu_B": 0, "atoms": [{"atom": "Cl246", "bonds_angstrom": {"Zn53": 2.33, "In22": 2.481, "In35": 2.774}, "bond_angles_degrees": [90.9, 101.6, 151.5], "iao_charge": -0.27}, {"atom": "In22", "bonds_angstrom": {"O206": 2.028, "O209": 2.104, "O83": 2.175, "O81": 2.258, "Cl246": 2.481}, "iao_charge": 1.21, "iao_charge_in_the_clean_stack": 1.26}, {"atom": "O92", "bonds_angstrom": {"Si146": 1.613, "Zn53": 1.974, "Zn50": 2.016}, "bond_angles_degrees": [93.5, 112.5, 129.7], "iao_charge": -1.13, "iao_charge_in_the_clean_stack": -1.03}, {"atom": "Zn53", "bonds_angstrom": {"O139": 1.966, "O135": 1.969, "O92": 1.974, "Cl246": 2.33}, "bond_angles_degrees": [89.3, 94.3, 98.5, 99.5, 121.7, 142.5], "iao_charge": 1.5, "iao_charge_in_the_clean_stack": 1.53}, {"atom": "O68", "bonds_angstrom": {"Ga2": 1.926, "In39": 2.132, "In31": 2.133}, "bond_angles_degrees": [91.2, 103.3, 137.8], "iao_charge": -0.89, "iao_charge_in_the_clean_stack": -0.94}, {"atom": "O73", "bonds_angstrom": {"Ga2": 1.799, "In25": 2.034}, "bond_angles_degrees": [136.5], "iao_charge": -0.83, "iao_charge_in_the_clean_stack": -0.91}], "new_bonds_angstrom": {"In22–Cl246": 2.48, "In35–O69": 2.33, "In35–Cl246": 2.77, "Zn53–O92": 1.97, "Zn53–O139": 1.97, "Zn53–Cl246": 2.33}, "broken_bonds_angstrom": {"In22–O92": 2.9, "Zn53–O68": 2.76, "Zn53–O73": 3.54}, "largest_move_of_a_host_atom_angstrom": {"within 5 Å": 1.3, "beyond": 0.34}, "included_correction_for_periodic_images_eV": 0.08, "near_atoms_angstrom": {"Cl246": [0.0, 0.0, 0.0], "Zn53": [1.66, -1.63, 0.16], "In22": [1.15, 1.76, -1.32], "O68": [-0.93, -2.42, 0.71], "In35": [-1.67, 1.89, 1.15], "O209": [-0.26, 2.88, -0.23], "O198": [-1.7, 0.71, -2.27], "In31": [-1.63, -2.15, -1.29], "O92": [2.65, -0.73, -1.3], "O81": [2.59, 1.57, 0.41], "Ga2": [-1.16, -1.59, 2.43], "O225": [-2.31, 0.13, 2.14], "O217": [-3.06, -0.78, -0.61], "O135": [2.73, -0.82, 1.59], "O73": [0.2, -0.77, 3.27], "O124": [0.36, -2.75, -1.95], "Si141": [-3.09, 0.57, -1.51], "O206": [0.45, 1.65, -3.22], "Zn50": [4.01, 0.06, -0.04], "O139": [1.94, -3.53, 0.57], "Si146": [3.32, -1.35, -2.63], "O83": [2.69, 3.21, -1.82], "In39": [-1.96, -4.17, 1.36], "In25": [1.37, -1.14, 4.89]}}], "higher_forms_with_the_passivant": {"charge +1": {"HSE06": [{"eV_higher": 0.16, "net_spin_moment_mu_B": 0, "new_bonds_angstrom": {"In22–Cl246": 2.5, "In35–O69": 2.4, "In35–Cl246": 2.62, "Zn53–O139": 2.06, "Zn53–Cl246": 2.3}}], "r²SCAN": [{"eV_higher": 0.11, "net_spin_moment_mu_B": 0, "new_bonds_angstrom": {"In22–Cl246": 2.5, "In35–O69": 2.37, "In35–Cl246": 2.62, "Zn53–O139": 2.08, "Zn53–Cl246": 2.3}, "broken_bonds_angstrom": {"In37–O139": 2.76}}]}}, "charges_tried_and_not_held_with_the_passivant": {"r²SCAN": {"+3": "a hole lay in the stack's own filled states, wholly or in part", "+2": "a hole lay in the stack's own filled states, wholly or in part", "0": "an electron lay in the stack's own empty states, wholly or in part"}}, "run_times": ["r²SCAN relaxation in our DFT code, 28 runs (244 to 245 atoms): 64 to 1,396 s each on 16 vCPUs (AMD EPYC, AMD EPYC 9R45, Intel Xeon, Intel Xeon 6975P-C, Intel Xeon Platinum 8259CL).", "search of the defect's forms with the learned potential PET-MAD, 4 runs (244 to 245 atoms): 180 to 302 s each on 16 vCPUs (AMD EPYC, Intel Xeon).", "r²SCAN single point with a search for lower states in our DFT code, 4 runs (244 to 245 atoms): 119 to 309 s each on 16 vCPUs (AMD EPYC, AMD EPYC 9755).", "r²SCAN rough single points on the proposed forms in our DFT code, 7 runs (244 to 245 atoms): 35 to 175 s each on 16 vCPUs (AMD EPYC, AMD EPYC 9755, Intel Xeon, Intel Xeon 6975P-C).", "relaxations with a learned potential, and not DFT, 6 runs (244 to 245 atoms): 7 to 11 s each on one shared H100.", "HSE06 relaxation in our DFT code, 5 runs (244 to 245 atoms): 498 to 959 s each on 16 vCPUs (AMD EPYC, Intel Xeon).", "HSE06 single point with a search for lower states in our DFT code, 3 runs (244 to 245 atoms): 36 to 38 s each on one H200.", "HSE06 relaxation in our DFT code, 2 runs (244 atoms): 36 to 59 s each on one H200.", "HISS single point with a search for lower states in our DFT code, 3 runs (244 to 245 atoms): 56 to 69 s each on one H200.", "TASK single point with a search for lower states in our DFT code, 3 runs (244 to 245 atoms): 170 to 261 s each on 16 vCPUs (AMD EPYC).", "HSE06 single point with a search for lower states in our DFT code (245 atoms): 794 s on 32 vCPUs (AMD EPYC).", "HISS single point with a search for lower states in our DFT code (245 atoms): 1,123 s on 32 vCPUs (Intel Xeon)."]}